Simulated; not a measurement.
{"series": "A free film of ZrO2, 6 layers of cations thick, with 4 in each, at its crystal's own lattice, doped with 1 × (1 Ce for Zr) in the cell", "what_changes": "the phase and its face", "about": "These values are gathered from the members' own records, and the series may have further members that aren't given here. A pair of members is compared in the methods that have both. The methods disagree on it if two put it in opposite orders, each by more than any stated margin, and it's otherwise too close to tell if one is within that margin. Signs are counted likewise. A percentage is null where the mean size is within the margin. Agreement between methods doesn't show that they're right.", "quantities": [{"quantity": "the segregation energy from the middle to the top layer, in eV for each atom of the first-named dopant", "methods_and_checks": ["Single points, in VASP unless another code is named, on r²SCAN+rVV10 structures that the learned potential PET-MAD searched, at 0 K with static nuclei. One-shot HSE06 is HSE06's energy and levels on r²SCAN+rVV10's orbitals, without self-consistency. Each member is in the lowest form that was found to keep its phase and its dopants' depth, and their sites in those needn't be alike. r²SCAN+rVV10's segregation energies, against 4 estimated from annealed surfaces (Y in ZrO2 and Al2O3, Ca in MgO and Mg in Al2O3): 143% off on average (our mark is 50%), and 3 are too large in size; 4 of 4 have the right sign. This missed our marks. Their trends across dopants, and the solution energies, are unchecked. A search with twice the effort, from another seed, found a lower form, by over 0.05 eV a cell, in 3 of 35 of the dopants' depths that keep their phase. The largest gain was 1.05 eV a cell, or 70% of their mean solution energy."], "members": [{"member": "monoclinic (P2₁/c), (-111)", "r²SCAN+rVV10": -0.925, "r²SCAN": -0.936, "PBEsol": -0.873, "LDA": -0.892, "one-shot HSE06": -0.919}, {"member": "monoclinic (P2₁/c), (001)", "note": "Its record lists doubts.", "r²SCAN+rVV10": -0.792, "r²SCAN": -0.85, "PBEsol": -0.789, "LDA": -0.759, "one-shot HSE06": -0.888}, {"member": "polar orthorhombic (Pca2₁), (001), with 2 × (OH⁻ added on the polarisation's positive face and H⁺ added on its negative one)", "note": "Its top is the polarisation's negative face.", "r²SCAN+rVV10": -0.688, "r²SCAN": -0.643, "PBEsol": -0.596, "LDA": -0.649, "one-shot HSE06": -0.554}, {"member": "polar orthorhombic (Pca2₁), (100)", "note": "Its record lists doubts.", "r²SCAN+rVV10": -0.704, "r²SCAN": -0.714, "PBEsol": -0.802, "LDA": -0.88, "one-shot HSE06": -0.783}, {"member": "tetragonal (P4₂/nmc), (101)", "r²SCAN+rVV10": -1.003, "r²SCAN": -1.005, "PBEsol": -0.941, "LDA": -0.972, "one-shot HSE06": -0.93}], "agreement": {"margin": 0.03, "all methods": {"on_each_member's_sign": {"agree": 5, "disagree": 0}, "on_each_pair's_order": {"agree": 6, "disagree": 1, "too_close_to_tell": 3}}, "r²SCAN against r²SCAN+rVV10": {"on_each_member's_sign": {"agree": 5, "disagree": 0}, "on_each_pair's_order": {"agree": 9, "disagree": 0, "too_close_to_tell": 1}, "mean_difference": -0.0072, "mean_absolute_difference_as_percent_of_the_mean_size": 3.1, "mean_absolute_difference_in_changes_between_members_as_percent_of_their_mean_size": 25.3}, "PBEsol against r²SCAN+rVV10": {"on_each_member's_sign": {"agree": 5, "disagree": 0}, "on_each_pair's_order": {"agree": 8, "disagree": 0, "too_close_to_tell": 2}, "mean_difference": 0.0222, "mean_absolute_difference_as_percent_of_the_mean_size": 7.5, "mean_absolute_difference_in_changes_between_members_as_percent_of_their_mean_size": 51.6}, "LDA against r²SCAN+rVV10": {"on_each_member's_sign": {"agree": 5, "disagree": 0}, "on_each_pair's_order": {"agree": 7, "disagree": 1, "too_close_to_tell": 2}, "mean_difference": -0.008, "mean_absolute_difference_as_percent_of_the_mean_size": 7.6, "mean_absolute_difference_in_changes_between_members_as_percent_of_their_mean_size": 50.8}, "one-shot HSE06 against r²SCAN+rVV10": {"on_each_member's_sign": {"agree": 5, "disagree": 0}, "on_each_pair's_order": {"agree": 8, "disagree": 0, "too_close_to_tell": 2}, "mean_difference": 0.0076, "mean_absolute_difference_as_percent_of_the_mean_size": 9.4, "mean_absolute_difference_in_changes_between_members_as_percent_of_their_mean_size": 71.9}}}, {"quantity": "the segregation energy from the middle to the second layer, in eV for each atom of the first-named dopant", "methods_and_checks": ["Single points, in VASP unless another code is named, on r²SCAN+rVV10 structures that the learned potential PET-MAD searched, at 0 K with static nuclei. One-shot HSE06 is HSE06's energy and levels on r²SCAN+rVV10's orbitals, without self-consistency. Each member is in the lowest form that was found to keep its phase and its dopants' depth, and their sites in those needn't be alike. r²SCAN+rVV10's segregation energies, against 4 estimated from annealed surfaces (Y in ZrO2 and Al2O3, Ca in MgO and Mg in Al2O3): 143% off on average (our mark is 50%), and 3 are too large in size; 4 of 4 have the right sign. This missed our marks. Their trends across dopants, and the solution energies, are unchecked. A search with twice the effort, from another seed, found a lower form, by over 0.05 eV a cell, in 3 of 35 of the dopants' depths that keep their phase. The largest gain was 1.05 eV a cell, or 70% of their mean solution energy."], "members": [{"member": "monoclinic (P2₁/c), (-111)", "r²SCAN+rVV10": -0.03, "r²SCAN": -0.026, "PBEsol": -0.035, "LDA": -0.04, "one-shot HSE06": -0.018}, {"member": "monoclinic (P2₁/c), (001)", "note": "Its record lists doubts.", "r²SCAN+rVV10": -0.309, "r²SCAN": -0.336, "PBEsol": -0.344, "LDA": -0.341, "one-shot HSE06": -0.365}, {"member": "polar orthorhombic (Pca2₁), (100)", "note": "Its record lists doubts.", "r²SCAN+rVV10": -0.063, "r²SCAN": -0.06, "PBEsol": -0.06, "LDA": -0.059, "one-shot HSE06": -0.05}, {"member": "tetragonal (P4₂/nmc), (101)", "r²SCAN+rVV10": -0.024, "r²SCAN": -0.038, "PBEsol": -0.047, "LDA": -0.027, "one-shot HSE06": -0.048}], "agreement": {"margin": 0.03, "all methods": {"on_each_member's_sign": {"agree": 2, "disagree": 0, "too_close_to_tell": 2}, "on_each_pair's_order": {"agree": 3, "disagree": 0, "too_close_to_tell": 3}}, "r²SCAN against r²SCAN+rVV10": {"on_each_member's_sign": {"agree": 2, "disagree": 0, "too_close_to_tell": 2}, "on_each_pair's_order": {"agree": 4, "disagree": 0, "too_close_to_tell": 2}, "mean_difference": -0.0085, "mean_absolute_difference_as_percent_of_the_mean_size": 11.3, "mean_absolute_difference_in_changes_between_members_as_percent_of_their_mean_size": 12.4}, "PBEsol against r²SCAN+rVV10": {"on_each_member's_sign": {"agree": 2, "disagree": 0, "too_close_to_tell": 2}, "on_each_pair's_order": {"agree": 3, "disagree": 0, "too_close_to_tell": 3}, "mean_difference": -0.015, "mean_absolute_difference_as_percent_of_the_mean_size": 15.5, "mean_absolute_difference_in_changes_between_members_as_percent_of_their_mean_size": 14.9}, "LDA against r²SCAN+rVV10": {"on_each_member's_sign": {"agree": 2, "disagree": 0, "too_close_to_tell": 2}, "on_each_pair's_order": {"agree": 4, "disagree": 0, "too_close_to_tell": 2}, "mean_difference": -0.0103, "mean_absolute_difference_as_percent_of_the_mean_size": 11.5, "mean_absolute_difference_in_changes_between_members_as_percent_of_their_mean_size": 13.0}, "one-shot HSE06 against r²SCAN+rVV10": {"on_each_member's_sign": {"agree": 2, "disagree": 0, "too_close_to_tell": 2}, "on_each_pair's_order": {"agree": 4, "disagree": 0, "too_close_to_tell": 2}, "mean_difference": -0.0137, "mean_absolute_difference_as_percent_of_the_mean_size": 24.6, "mean_absolute_difference_in_changes_between_members_as_percent_of_their_mean_size": 27.4}}}, {"quantity": "the segregation energy from the second to the top layer, in eV for each atom of the first-named dopant", "methods_and_checks": ["Single points, in VASP unless another code is named, on r²SCAN+rVV10 structures that the learned potential PET-MAD searched, at 0 K with static nuclei. One-shot HSE06 is HSE06's energy and levels on r²SCAN+rVV10's orbitals, without self-consistency. Each member is in the lowest form that was found to keep its phase and its dopants' depth, and their sites in those needn't be alike. r²SCAN+rVV10's segregation energies, against 4 estimated from annealed surfaces (Y in ZrO2 and Al2O3, Ca in MgO and Mg in Al2O3): 143% off on average (our mark is 50%), and 3 are too large in size; 4 of 4 have the right sign. This missed our marks. Their trends across dopants, and the solution energies, are unchecked. A search with twice the effort, from another seed, found a lower form, by over 0.05 eV a cell, in 3 of 35 of the dopants' depths that keep their phase. The largest gain was 1.05 eV a cell, or 70% of their mean solution energy."], "members": [{"member": "monoclinic (P2₁/c), (-111)", "r²SCAN+rVV10": -0.895, "r²SCAN": -0.91, "PBEsol": -0.838, "LDA": -0.852, "one-shot HSE06": -0.901}, {"member": "monoclinic (P2₁/c), (001)", "note": "Its record lists doubts.", "r²SCAN+rVV10": -0.483, "r²SCAN": -0.514, "PBEsol": -0.445, "LDA": -0.418, "one-shot HSE06": -0.523}, {"member": "polar orthorhombic (Pca2₁), (100)", "note": "Its record lists doubts.", "r²SCAN+rVV10": -0.641, "r²SCAN": -0.654, "PBEsol": -0.741, "LDA": -0.822, "one-shot HSE06": -0.732}, {"member": "tetragonal (P4₂/nmc), (101)", "r²SCAN+rVV10": -0.978, "r²SCAN": -0.967, "PBEsol": -0.894, "LDA": -0.946, "one-shot HSE06": -0.882}], "agreement": {"margin": 0.03, "all methods": {"on_each_member's_sign": {"agree": 4, "disagree": 0}, "on_each_pair's_order": {"agree": 4, "disagree": 0, "too_close_to_tell": 2}}, "r²SCAN against r²SCAN+rVV10": {"on_each_member's_sign": {"agree": 4, "disagree": 0}, "on_each_pair's_order": {"agree": 6, "disagree": 0}, "mean_difference": -0.012, "mean_absolute_difference_as_percent_of_the_mean_size": 2.3, "mean_absolute_difference_in_changes_between_members_as_percent_of_their_mean_size": 7.4}, "PBEsol against r²SCAN+rVV10": {"on_each_member's_sign": {"agree": 4, "disagree": 0}, "on_each_pair's_order": {"agree": 6, "disagree": 0}, "mean_difference": 0.0198, "mean_absolute_difference_as_percent_of_the_mean_size": 9.3, "mean_absolute_difference_in_changes_between_members_as_percent_of_their_mean_size": 32.8}, "LDA against r²SCAN+rVV10": {"on_each_member's_sign": {"agree": 4, "disagree": 0}, "on_each_pair's_order": {"agree": 5, "disagree": 0, "too_close_to_tell": 1}, "mean_difference": -0.0102, "mean_absolute_difference_as_percent_of_the_mean_size": 10.7, "mean_absolute_difference_in_changes_between_members_as_percent_of_their_mean_size": 43.1}, "one-shot HSE06 against r²SCAN+rVV10": {"on_each_member's_sign": {"agree": 4, "disagree": 0}, "on_each_pair's_order": {"agree": 5, "disagree": 0, "too_close_to_tell": 1}, "mean_difference": -0.0103, "mean_absolute_difference_as_percent_of_the_mean_size": 7.8, "mean_absolute_difference_in_changes_between_members_as_percent_of_their_mean_size": 34.2}}}, {"quantity": "the solution energy in the middle, against the dopants' and the host's own compounds, in eV for each atom of the first-named dopant", "methods_and_checks": ["Single points, in VASP unless another code is named, on r²SCAN+rVV10 structures that the learned potential PET-MAD searched, at 0 K with static nuclei. One-shot HSE06 is HSE06's energy and levels on r²SCAN+rVV10's orbitals, without self-consistency. Each member is in the lowest form that was found to keep its phase and its dopants' depth, and their sites in those needn't be alike. r²SCAN+rVV10's segregation energies, against 4 estimated from annealed surfaces (Y in ZrO2 and Al2O3, Ca in MgO and Mg in Al2O3): 143% off on average (our mark is 50%), and 3 are too large in size; 4 of 4 have the right sign. This missed our marks. Their trends across dopants, and the solution energies, are unchecked. A search with twice the effort, from another seed, found a lower form, by over 0.05 eV a cell, in 3 of 35 of the dopants' depths that keep their phase. The largest gain was 1.05 eV a cell, or 70% of their mean solution energy."], "members": [{"member": "monoclinic (P2₁/c), (-111)", "r²SCAN+rVV10": 0.845, "r²SCAN": 0.843, "PBEsol": 0.762, "LDA": 0.745, "one-shot HSE06": 0.711}, {"member": "monoclinic (P2₁/c), (001)", "note": "Its record lists doubts.", "r²SCAN+rVV10": 0.487, "r²SCAN": 0.539, "PBEsol": 0.534, "LDA": 0.482, "one-shot HSE06": 0.522}, {"member": "polar orthorhombic (Pca2₁), (001), with 2 × (OH⁻ added on the polarisation's positive face and H⁺ added on its negative one)", "note": "Its top is the polarisation's negative face.", "r²SCAN+rVV10": 0.41, "r²SCAN": 0.378, "PBEsol": 0.316, "LDA": 0.294, "one-shot HSE06": 0.255}, {"member": "polar orthorhombic (Pca2₁), (100)", "note": "Its record lists doubts.", "r²SCAN+rVV10": 0.584, "r²SCAN": 0.585, "PBEsol": 0.521, "LDA": 0.488, "one-shot HSE06": 0.463}, {"member": "tetragonal (P4₂/nmc), (101)", "r²SCAN+rVV10": 0.364, "r²SCAN": 0.354, "PBEsol": 0.285, "LDA": 0.287, "one-shot HSE06": 0.275}], "agreement": {"margin": 0.03, "all methods": {"on_each_member's_sign": {"agree": 5, "disagree": 0}, "on_each_pair's_order": {"agree": 8, "disagree": 1, "too_close_to_tell": 1}}, "r²SCAN against r²SCAN+rVV10": {"on_each_member's_sign": {"agree": 5, "disagree": 0}, "on_each_pair's_order": {"agree": 9, "disagree": 0, "too_close_to_tell": 1}, "mean_difference": 0.0018, "mean_absolute_difference_as_percent_of_the_mean_size": 3.6, "mean_absolute_difference_in_changes_between_members_as_percent_of_their_mean_size": 15.8}, "PBEsol against r²SCAN+rVV10": {"on_each_member's_sign": {"agree": 5, "disagree": 0}, "on_each_pair's_order": {"agree": 9, "disagree": 0, "too_close_to_tell": 1}, "mean_difference": -0.0544, "mean_absolute_difference_as_percent_of_the_mean_size": 13.6, "mean_absolute_difference_in_changes_between_members_as_percent_of_their_mean_size": 26.6}, "LDA against r²SCAN+rVV10": {"on_each_member's_sign": {"agree": 5, "disagree": 0}, "on_each_pair's_order": {"agree": 8, "disagree": 0, "too_close_to_tell": 2}, "mean_difference": -0.0788, "mean_absolute_difference_as_percent_of_the_mean_size": 14.6, "mean_absolute_difference_in_changes_between_members_as_percent_of_their_mean_size": 21.6}, "one-shot HSE06 against r²SCAN+rVV10": {"on_each_member's_sign": {"agree": 5, "disagree": 0}, "on_each_pair's_order": {"agree": 8, "disagree": 1, "too_close_to_tell": 1}, "mean_difference": -0.0928, "mean_absolute_difference_as_percent_of_the_mean_size": 19.9, "mean_absolute_difference_in_changes_between_members_as_percent_of_their_mean_size": 37.4}}}, {"quantity": "the solution energy in the top layer, against the dopants' and the host's own compounds, in eV for each atom of the first-named dopant", "methods_and_checks": ["Single points, in VASP unless another code is named, on r²SCAN+rVV10 structures that the learned potential PET-MAD searched, at 0 K with static nuclei. One-shot HSE06 is HSE06's energy and levels on r²SCAN+rVV10's orbitals, without self-consistency. Each member is in the lowest form that was found to keep its phase and its dopants' depth, and their sites in those needn't be alike. r²SCAN+rVV10's segregation energies, against 4 estimated from annealed surfaces (Y in ZrO2 and Al2O3, Ca in MgO and Mg in Al2O3): 143% off on average (our mark is 50%), and 3 are too large in size; 4 of 4 have the right sign. This missed our marks. Their trends across dopants, and the solution energies, are unchecked. A search with twice the effort, from another seed, found a lower form, by over 0.05 eV a cell, in 3 of 35 of the dopants' depths that keep their phase. The largest gain was 1.05 eV a cell, or 70% of their mean solution energy."], "members": [{"member": "monoclinic (P2₁/c), (-111)", "r²SCAN+rVV10": -0.081, "r²SCAN": -0.094, "PBEsol": -0.111, "LDA": -0.146, "one-shot HSE06": -0.209}, {"member": "monoclinic (P2₁/c), (001)", "note": "Its record lists doubts.", "r²SCAN+rVV10": -0.305, "r²SCAN": -0.311, "PBEsol": -0.254, "LDA": -0.277, "one-shot HSE06": -0.366}, {"member": "polar orthorhombic (Pca2₁), (001), with 2 × (OH⁻ added on the polarisation's positive face and H⁺ added on its negative one)", "note": "Its top is the polarisation's negative face.", "r²SCAN+rVV10": -0.278, "r²SCAN": -0.264, "PBEsol": -0.28, "LDA": -0.354, "one-shot HSE06": -0.3}, {"member": "polar orthorhombic (Pca2₁), (100)", "note": "Its record lists doubts.", "r²SCAN+rVV10": -0.12, "r²SCAN": -0.129, "PBEsol": -0.28, "LDA": -0.392, "one-shot HSE06": -0.319}, {"member": "tetragonal (P4₂/nmc), (101)", "r²SCAN+rVV10": -0.639, "r²SCAN": -0.651, "PBEsol": -0.656, "LDA": -0.686, "one-shot HSE06": -0.656}], "agreement": {"margin": 0.03, "all methods": {"on_each_member's_sign": {"agree": 5, "disagree": 0}, "on_each_pair's_order": {"agree": 7, "disagree": 3}}, "r²SCAN against r²SCAN+rVV10": {"on_each_member's_sign": {"agree": 5, "disagree": 0}, "on_each_pair's_order": {"agree": 9, "disagree": 0, "too_close_to_tell": 1}, "mean_difference": -0.0052, "mean_absolute_difference_as_percent_of_the_mean_size": 3.8, "mean_absolute_difference_in_changes_between_members_as_percent_of_their_mean_size": 4.6}, "PBEsol against r²SCAN+rVV10": {"on_each_member's_sign": {"agree": 5, "disagree": 0}, "on_each_pair's_order": {"agree": 7, "disagree": 0, "too_close_to_tell": 3}, "mean_difference": -0.0316, "mean_absolute_difference_as_percent_of_the_mean_size": 18.3, "mean_absolute_difference_in_changes_between_members_as_percent_of_their_mean_size": 34.6}, "LDA against r²SCAN+rVV10": {"on_each_member's_sign": {"agree": 5, "disagree": 0}, "on_each_pair's_order": {"agree": 7, "disagree": 2, "too_close_to_tell": 1}, "mean_difference": -0.0864, "mean_absolute_difference_as_percent_of_the_mean_size": 34.3, "mean_absolute_difference_in_changes_between_members_as_percent_of_their_mean_size": 48.3}, "one-shot HSE06 against r²SCAN+rVV10": {"on_each_member's_sign": {"agree": 5, "disagree": 0}, "on_each_pair's_order": {"agree": 8, "disagree": 0, "too_close_to_tell": 2}, "mean_difference": -0.0854, "mean_absolute_difference_as_percent_of_the_mean_size": 30.0, "mean_absolute_difference_in_changes_between_members_as_percent_of_their_mean_size": 36.1}}}, {"quantity": "the change in the top's vacuum level over the bottom's, with the dopants in the top layer, in eV", "methods_and_checks": [{"for": ["monoclinic (P2₁/c), (-111)", "monoclinic (P2₁/c), (001)", "polar orthorhombic (Pca2₁), (100)", "tetragonal (P4₂/nmc), (101)"], "about": "Single points, in VASP unless another code is named, on r²SCAN+rVV10 structures that the learned potential PET-MAD searched, at 0 K with static nuclei. One-shot HSE06 is HSE06's energy and levels on r²SCAN+rVV10's orbitals, without self-consistency. Each member is in the lowest form that was found to keep its phase and its dopants' depth, and their sites in those needn't be alike. It hasn't been checked against measurements. A search with twice the effort, from another seed, found a lower form, by over 0.05 eV a cell, in 3 of 35 of the dopants' depths that keep their phase. The largest gain was 1.05 eV a cell, or 70% of their mean solution energy. A doped film often has several nearly tied forms, and which is lowest can change the vacuum's step by 1 eV, or as much as its whole size."}, {"for": ["polar orthorhombic (Pca2₁), (001), with 2 × (OH⁻ added on the polarisation's positive face and H⁺ added on its negative one)"], "about": "Single points, in VASP unless another code is named, on r²SCAN+rVV10 structures that the learned potential PET-MAD searched, at 0 K with static nuclei. One-shot HSE06 is HSE06's energy and levels on r²SCAN+rVV10's orbitals, without self-consistency. Each member is in the lowest form that was found to keep its phase and its dopants' depth, and their sites in those needn't be alike. It hasn't been checked against measurements. A search with twice the effort, from another seed, found a lower form, by over 0.05 eV a cell, in 3 of 35 of the dopants' depths that keep their phase. The largest gain was 1.05 eV a cell, or 70% of their mean solution energy. With hydrogen on the faces, the levels depend on which of several nearly tied arrangements is lowest. In 33 of our first 94 watered films with several forms, those within 0.1 eV of each other differed by over 0.5 eV in the vacuum's step, and by up to 1.9 eV, or 30% of an ionisation energy. A doped film often has several nearly tied forms, and which is lowest can change the vacuum's step by 1 eV, or as much as its whole size."}], "members": [{"member": "monoclinic (P2₁/c), (-111)", "r²SCAN+rVV10": -0.38, "r²SCAN": -0.38, "PBEsol": -0.36, "LDA": -0.37}, {"member": "monoclinic (P2₁/c), (001)", "note": "Its record lists doubts. ", "LDA": -0.5}, {"member": "polar orthorhombic (Pca2₁), (001), with 2 × (OH⁻ added on the polarisation's positive face and H⁺ added on its negative one)", "note": "Its top is the polarisation's negative face.", "r²SCAN+rVV10": 0.57, "r²SCAN": 0.57, "PBEsol": 0.56, "LDA": 0.57}, {"member": "polar orthorhombic (Pca2₁), (100)", "note": "Its record lists doubts.", "r²SCAN+rVV10": -0.2, "r²SCAN": -0.2, "PBEsol": -0.2, "LDA": -0.2}, {"member": "tetragonal (P4₂/nmc), (101)", "r²SCAN+rVV10": -0.35, "r²SCAN": -0.35, "PBEsol": -0.33, "LDA": -0.33}]}]}